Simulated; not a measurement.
{"formula": "Ba3Ag2PuO9", "space_group": "P-3m1", "property": "orbital make-up of the electronic states", "method": {"name": "r²SCAN, with Löwdin's projections of the states", "program": "our DFT code", "known_error": "In our tests on 61 crystals, our DFT code and VASP agreed within 0.05 eV on a centre and 1 point on a share nine times in ten, but another choice of orbitals often changes a share by 10 to 60% of itself, and typically moves a centre by 0.1 eV, or by 0.3 for an early metal's d and 0.7 for a metal's p."}, "notes": ["Our DFT code projects the states on free atoms' orbitals, made orthogonal by Löwdin's method, and our own script averages over energy, so counts and shares are approximate.", "A shell's centre is the mean energy of the middle 80% of its filled states, over all its element's atoms, and its marks are the means around their 10% and 90% points. Its count includes its share of the bonds, so a formally empty shell has one too.", "What a shell has below the lowest energy that is counted, as in the 2s bands of N, O and F, is left out, so its count can be short.", "Energies are from the Fermi level, and states are counted down to −12 eV, or −17 for Ba 5p. A shell may have gaps between its marks, so its centre is a mean and needn't be a level. Weight in a distant band can pull a mark far out, and the centre too.", "In reality the 5f states of Pu are much changed by spin–orbit coupling and by correlation, which are left out, so their figures are only a rough guide.", "Densities of states are of both spins, and are converged to about 5%, except beside narrow peaks and in dips. Those at the Fermi level are averaged over about 0.1 eV, so beside a steep edge they take in its tail.", "The rest of the states lies in shells that aren't named, such as most elements' outer s, or in no orbital, as between the atoms. Most metals' empty p shells aren't projected on, so their neighbours' counts and shares take in part of that weight.", "The empty d shell of Ba is projected on for the shares, and not for the counts.", "The d shells of Ba and Pu are wide enough to take in part of the neighbours' states, so their weight in the filled states and at the Fermi level can be too high.", "These states are calculated without spin–orbit coupling, which would split Ba 5p.", "The remaining notes are on the crystal's structure and ground state.", "A partly filled 5f shell has several states in r²SCAN, and a calculation can end in one that is up to 0.1 eV per atom above the lowest, with another gap and another ranking of the magnetic orders.", "r²SCAN puts the filled 5f levels of plutonium too high and the empty ones too low, which can close a gap.", "Without a U, r²SCAN can turn an insulating oxide or halide with moments into a metal.", "r²SCAN can give a metal moments that are too large, or that the real one lacks, and can choose the wrong order."], "caution": "The crystal's structure or ground state is in some doubt; see the notes after the results.", "structure": {"cell": {"a": 5.952, "c": 7.408}, "sites": [["Ag", "2d", "1/3", "2/3", 0.1642], ["Ba", "1a", 0, 0, 0], ["Ba", "2d", "1/3", "2/3", 0.7011], ["Pu", "1b", 0, 0, 0.5], ["O", "3e", 0.5, 0, 0], ["O", "6i", 0.158, 0.842, 0.3434]], "relaxed_in": "r²SCAN", "starting_structure": "a calculated one from the Alexandria database"}, "values": {"filled_shells": {"Ag 4d": {"electrons_per_atom": 9.2, "centre_eV": -4.17, "lower_mark_eV": -5.9, "upper_mark_eV": -1.4}, "Ba 5p": {"electrons_per_atom": 5.9, "centre_eV": -11.86, "lower_mark_eV": -12.1, "upper_mark_eV": -11.1}, "Pu 6d": {"electrons_per_atom": 1.7, "centre_eV": -4.56, "lower_mark_eV": -6.4, "upper_mark_eV": -3.6}, "Pu 5f": {"electrons_per_atom": 4.8, "centre_eV": -3.0, "lower_mark_eV": -4.5, "upper_mark_eV": -1.4}, "O 2p": {"electrons_per_atom": 4.9, "centre_eV": -3.09, "lower_mark_eV": -5.4, "upper_mark_eV": -1.4}}, "states_at_the_fermi_level_per_eV_per_atom": 0.14, "mean_states_per_eV_per_atom_in_ranges_from_the_fermi_level": {"−1.5 to 0 eV": 0.45, "−0.3 to 0 eV": 0.14, "0 to 0.3 eV": 0.11, "0 to 1.5 eV": 0.45}, "shares_at_the_fermi_level_percent": {"O 2p": 46, "Ag 4d": 33, "Pu 5f": 12, "the rest": 8}, "states_at_the_fermi_level_per_eV_per_atom_of_its_element": {"Ag 4d": 0.35, "Ba 5d": 0.003, "Pu 6d": 0.008, "Pu 5f": 0.25, "O 2p": 0.11}}, "ground_state": {"method": "r²SCAN", "program": "our DFT code", "energy_above_hull_meV_per_atom": 27, "magnetic_order": "antiferromagnetic"}, "notes_on_the_results": {"notes": ["Within 1.5 eV of the Fermi level the density of states, per eV and atom and averaged over about 0.1 eV, is highest (1.87) at the lower end of that range. Unaveraged, it is under 0.002, as in a gap or a very light band, from about +1.07 to +1.42 eV.", "The remaining notes are on the crystal's structure and ground state.", "The ground state's moments on plutonium are the spins alone, without the orbital moments that spin–orbit coupling brings. The real moments on plutonium, and their order, may be quite different, or they may vanish."]}, "run_times": {"this_property": ["Our DFT code, r²SCAN single point with density of states, 2 runs (30 atoms, 120 k-points, 693-point k-mesh for the density of states, spin-polarised): 7.5 to 9.0 min each on 16 vCPUs (Intel Xeon).", "Of these, the runs added for the analysis of the shells (methods run: r²SCAN) used 2.4 vCPU-hours.", "Of these, the runs added for the analysis of the Fermi level (methods run: r²SCAN) used 2.0 vCPU-hours.", "A calculation may also rest on runs that weren't added for it."]}}